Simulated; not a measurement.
{"formula": "CaPu2Se4", "space_group": "I-42d", "property": "refractive index and optical absorption", "method": {"name": "r²SCAN by independent particles, moved to HSE06's gap, without excitons, local fields, phonons or spin–orbit coupling", "program": "dft", "known_error": "We have no test on magnets, and in our tests on 54 other crystals with direct gaps over 1.2 eV, it missed the refractive index measured below the gap by 3% on average."}, "notes": ["Spin–orbit coupling, which is left out, splits a partly filled f shell, and may change the gap and this spectrum markedly.", "The onsets share the error of HSE06's gap. We have no test on such magnets, and in our tests on four magnetic dioxides of actinides HSE06 missed the measured gap by 0.3 eV on average.", "The remaining notes are on the crystal's structure and ground state.", "A partly filled 5f shell has several states in r²SCAN, and a calculation can end in one that is up to 0.1 eV per atom above the lowest, with another gap and another ranking of the magnetic orders.", "r²SCAN puts the filled 5f levels of plutonium too high and the empty ones too low, so the real gap may be much wider than r²SCAN's.", "The ground state's two gaps alone don't show whether spin–orbit coupling has inverted the bands.", "With spin–orbit coupling a gap in r²SCAN is usually too narrow, unless the bands are inverted, so it needn't be nearer the real one than the gap without.", "r²SCAN can choose the wrong magnetic order, or give one to a crystal that really has none."], "caution": "Some of these results are doubtful; see the notes after them.", "structure": {"cell": {"a": 8.829, "c": 8.919}, "sites": [["Ca", "4a", 0, 0, 0], ["Pu", "8d", 0.3748, 0.25, 0.125], ["Se", "16e", 0.0746, 0.1773, 0.3055]], "relaxed_in": "r²SCAN", "starting_structure": "a calculated one from the Alexandria database"}, "values": {"refractive_index_at_long_wavelengths": 2.76, "electronic_permittivity": 7.64, "refractive_index_at_589_nm": 3.24, "refractive_index_at_589_nm_by_polarisation": {"across c": 3.23, "along c": 3.26}, "birefringence_at_long_wavelengths": 0.02, "birefringence_at_589_nm": 0.033, "abbe_number": null, "onset_of_direct_absorption_at_1_per_μm_eV": 2.26, "onset_above_band_gap_eV": 0.13, "onset_of_direct_absorption_at_10_per_μm_eV": 2.31, "direct_absorption_at_589_nm_per_μm": 0, "efficiency_of_an_ideal_solar_cell_0.5_μm_thick_by_direct_absorption_percent": 16.3}, "ground_state": {"method": "r²SCAN", "program": "dft", "energy_above_hull_meV_per_atom": 13, "magnetic_order": "ferromagnetic"}, "notes_on_the_results": {"notes": ["Every transition is moved up by 1.51 eV, which makes the least direct gap 2.22 eV, as in HSE06. The band gap in HSE06 is 2.13 eV, and without phonons nothing is absorbed between the two.", "The transition across r²SCAN's least direct gap, at Γ, is forbidden or nearly so: its Kane energy 2|p|²/m is under 0.01 eV. The first transition at that point whose mean Kane energy is 1 eV or more lies 1.46 eV higher. But absorption is strong just above that gap, so the transition across the least direct gap doesn't describe the edge.", "The polarisations' onsets lie close together: their spread, from where one reaches 1 per μm to where all do, is 0.01 eV.", "Up to 9 eV, the mean ε₂, smoothed by 0.1 eV, has peaks of 6.4 at 2.6 eV, 5.1 at 4.3 eV and 10 at 6.2 eV.", "The mean index rises by 0.1731 from 656 to 486 nm, for an Abbe number of 13.0, which doesn't count, since the crystal absorbs at or near those wavelengths.", "Sunlight (AM1.5G) offers 12.0 mA/cm² above the band gap of 2.13 eV, of which a film 500 nm thick on a mirror, with no reflection at its front, absorbs 9.7 by direct transitions. With only the radiative loss of a perfect absorber with that gap, a film's efficiency would be 16.3%. That is as uncertain as the absorption near the edge.", "The shift exceeds the gap that it corrects, so the strength of the absorption near the edge is uncertain. Where that absorption is strong, the index is uncertain too, even at long wavelengths. In a magnet one shift for all transitions is crude, and those within an ion's own shell, which colour many such crystals, are missing. With Pu, spin–orbit coupling could lower the edge by anything from almost nothing to about 1.2 eV, and no value from this spectrum is corrected for that. If p, d or f levels of Pu form a band edge, spin–orbit coupling mixes them, which can brighten a weak or forbidden transition, though not one that parity forbids. r²SCAN misplaces the f levels of Pu, so the transitions from or to them are unreliable.", "The remaining notes are on the crystal's structure and ground state.", "The ground state's moments on plutonium are the spins alone, without the orbital moments that spin–orbit coupling brings. The real moments on plutonium, and their order, may be quite different, or they may vanish."]}, "run_times": {"this_property": ["HSE06 single point with band energies, 2 runs (14 atoms, 3×3×3 k-mesh, bands at 5 k-points, spin-polarised): 12 to 13 min each on 16 vCPUs (Intel Xeon).", "PBEsol+U single point, 2 runs (14 atoms, 2×2×2 k-mesh, spin-polarised): 17 to 31 s each on 4 vCPUs (Intel Xeon).", "PBEsol+U search for the lowest filling of the orbitals (14 atoms, 2×2×2 k-mesh, spin-polarised, light settings): 2.4 min on 4 vCPUs (Intel Xeon).", "r²SCAN single point with independent-particle optics, 2 runs (14 atoms, 192 k-points, spin-polarised): 2.6 min (1 k-point for the optics, 80 empty bands) and 19 min (122 empty bands, k·p interpolation between the k-points) on 16 vCPUs (Intel Xeon).", "Together these used 13 vCPU-hours."]}}